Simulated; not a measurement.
{"material": "amorphous Ti₈₈Mg₁₂ oxide", "nominal_atomic_percent": {"Mg": 4.17, "O": 65.28, "Ti": 30.56}, "how_its_cells_were_made": "The learned potential PET-MAD-S 1.6 cooled 6 melts of about 99 atoms (starting temperature 2900 to 3300 K) at 64 to 72 K/ps, with its pressure corrected to DFT's, to 45% of their starting temperature, and then to 300 K in a few ps. VASP, in r²SCAN+rVV10 without spin, then relaxed each glass's atoms and volume at 0 K. Springs kept the hot anions from pairing. So fast a quench leaves more disorder than a real glass has, and the composition may really crystallise or unmix.", "cell": "Number 6 of 6. One cell's values scatter about the glass's.", "atoms_in_the_cell": {"Mg": 5, "O": 65, "Ti": 30}, "structure": {"method": "A learned potential's quench, last relaxed in r²SCAN+rVV10 by our DFT code.", "cubic_cell_side_angstrom": 10.32, "positions_angstrom": {"Mg": [[6.56, 6.04, 7.78], [9.86, 9.61, 2.99], [7.15, 7.06, 4.71], [7.01, 9.86, 3.07], [0.3, 2.04, 9.87]], "O": [[8.89, 1.82, 0.69], [2.67, 8.32, 8.39], [3.57, 4.37, 9.44], [1.02, 8.27, 2.36], [7.35, 5.3, 6.04], [4.51, 6.8, 9.23], [5.85, 2.51, 2.71], [10.02, 3.36, 3.02], [1.54, 2.89, 0.91], [3.3, 6.55, 3.44], [6.59, 8.17, 2.06], [4.71, 10.24, 7.09], [0.13, 7.89, 9.58], [7.2, 2.6, 7.07], [5.65, 2.81, 0.24], [1.15, 0.6, 2.44], [3.39, 7.91, 5.89], [4.67, 2.79, 7.1], [9.71, 2.64, 8.15], [10.27, 8.81, 7.32], [5.58, 0.33, 4.23], [6.94, 1.05, 8.98], [8.92, 9.28, 1.33], [2.16, 3.04, 7.12], [3.04, 2.9, 3.13], [0.91, 4.36, 9.28], [0.91, 1.91, 4.61], [9.01, 6.62, 1.23], [7.63, 9.84, 7.09], [1.78, 0.99, 8.87], [6.73, 0.61, 1.31], [9.56, 0.27, 9.05], [6.21, 4.4, 8.81], [4.84, 5.45, 6.77], [9.9, 3.9, 5.76], [0.72, 5.38, 1.68], [4.25, 1.55, 9.11], [8.2, 8.85, 4.25], [8.63, 5.87, 3.86], [3.49, 1.19, 5.36], [7.9, 4.1, 1.65], [7.99, 6.64, 9.01], [7.66, 3.17, 4.43], [6.17, 6.11, 0.71], [7.27, 8.9, 9.67], [2.42, 5.78, 6.95], [1.97, 10.28, 6.82], [3.84, 4.75, 1.54], [2.95, 9.56, 3.99], [4.85, 3.56, 4.8], [5.76, 7.86, 7.33], [5.45, 8.17, 4.39], [9.17, 1.0, 5.98], [3.86, 8.29, 1.66], [2.05, 9.4, 0.23], [8.58, 1.11, 3.29], [2.66, 4.7, 4.81], [0.3, 9.5, 4.81], [10.09, 5.7, 7.43], [4.86, 9.55, 9.82], [0.56, 6.61, 4.93], [3.92, 0.71, 1.87], [5.65, 5.7, 3.43], [2.24, 6.61, 0.23], [8.56, 7.39, 6.3]], "Ti": [[7.45, 7.38, 0.53], [2.43, 9.55, 2.01], [9.45, 7.25, 8.15], [1.18, 9.55, 8.58], [9.25, 5.06, 2.33], [2.17, 4.65, 0.27], [4.41, 9.62, 5.29], [5.84, 2.62, 8.57], [3.21, 1.34, 7.54], [4.55, 1.8, 3.62], [6.56, 3.7, 5.7], [9.4, 5.7, 5.57], [3.79, 6.97, 7.47], [3.56, 4.18, 6.4], [2.31, 6.56, 5.05], [8.44, 1.25, 7.7], [7.71, 2.31, 2.05], [0.52, 3.91, 7.56], [9.04, 9.23, 5.82], [5.02, 0.88, 0.45], [1.72, 0.31, 5.03], [1.34, 2.43, 2.65], [5.15, 4.65, 0.08], [3.54, 8.08, 10.09], [6.11, 9.39, 8.15], [5.08, 7.36, 2.81], [0.6, 7.17, 0.98], [8.27, 0.06, 0.14], [4.01, 4.76, 3.37], [9.37, 2.33, 4.64]]}}, "density": {"method": "The volume that VASP's r²SCAN+rVV10 gave after the learned potential's quench.", "known_error": "It was 4% from the measured density (root mean square) in 45 oxide glasses and dense films.", "g_per_cm3": 3.92}, "thermal_conductivity": {"method": "Calculated by the harmonic theory of Allen and Feldman, in r²SCAN+rVV10 without spin, by our plane-wave PAW DFT code. That relaxed the cell's atoms again at its volume, to 0.003 eV/Å, and found its force constants by perturbation theory, at 500 eV and Γ. They were interpolated to 4×4×4 wavevectors, with the long-ranged forces of the Born charges. A mode's diffusivity sums its couplings to the others by the heat flux, and we gave that sum's delta function a Gaussian's standard deviation of 1.2 meV, which is four spacings of the lower half of the modes. The modes have Bose–Einstein statistics, and the structure is frozen at every temperature. Anharmonicity, the long free paths of sound waves, any electrons' heat and a film's interfaces are left out.", "known_error": "It usually reads low, and it failed its check on films. For about 55 bulk oxide glasses at room temperature, it gave a median 0.8 of the measured value, and 0.65 to 1.1 for eight in ten. About a quarter of those were measured as diffusivities, which we multiplied by our own heat capacities. For 19 oxide and nitride films the median was 0.8 too, but that range was 0.5 to 1.6, and it predicted the changes between one laboratory's films no better than assuming none. In–Zn and In–Ga–Zn oxides read 0.45 to 0.75, and no oxide of Hf or Zr could be checked. Other temperatures are nearly unchecked, and the cold values can be much lower still, as Si₃N₄'s was at 100 K.", "cautions": ["Some of these results are doubtful; see the notes after them."], "at_300_k_w_per_m_k": 1.36, "along_x_y_and_z_at_300_k_w_per_m_k": [1.31, 1.33, 1.43], "by_temperature_w_per_m_k": {"100 K": 0.593, "150 K": 0.885, "200 K": 1.1, "250 K": 1.25, "300 K": 1.36, "400 K": 1.49, "500 K": 1.56, "600 K": 1.61}, "notes_on_the_results": {"cautions": ["In this cell, some interpolated modes away from Γ are imaginary, and are left out.", "In this cell, halving or doubling the Gaussian changes the value at 100 K by 10%."]}}, "dielectric_response": {"method": "Perturbation theory in r²SCAN+rVV10 by our DFT code, on a shifted 2×2×2 mesh, with the ions' part from the harmonic modes at Γ. One soft mode can dominate that part in a cell.", "known_error": "These weren't themselves checked against measurements. In 356 oxide cells both constants were a median 2% above those of a method in VASP, whose static constant erred by about 25% against measured oxides. That one was 1.6 to 1.8 times too high for five of nine films with much La or Zr, and only 0.4 to 0.6 of the four highest measured constants, those of Nb₂O₅, SrTa₂O₆, LaLuO₃ and a bismuth borate.", "electronic_dielectric_constant": 5.42, "static_dielectric_constant": 32.1, "mean_born_charges_e": {"Mg": 2.42, "O": -2.6, "Ti": 5.22}}, "run_times": ["r²SCAN+rVV10 relaxation, perturbation theory with a field and Allen–Feldman sums in our DFT code (100 atoms): 512 s on 16 vCPUs (AMD EPYC)."]}